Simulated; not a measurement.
{"formula": "Y3Mg2Au3", "space_group": "P6_3/mcm", "property": "Mössbauer parameters", "of": {"nucleus": "197Au"}, "method": {"name": "r²SCAN", "program": "dft", "known_error": "Those of linear gold(I) were 11 to 38% too small, and those of square-planar gold(III) up to 1.9 mm/s off, most of all where the measured one is near zero."}, "notes": ["Spin–orbit coupling is left out, which can move the gradients at and beside Au. In our tests it moved some heavy elements' by next to nothing, and Bi's in Bi₂Se₃ by over half.", "The line was fitted to shifts from −1.47 to +2.45 mm/s, so one outside that range may be further off."], "values": {"sites": {"Au": {"isomer_shift_mm_per_s": null, "quadrupole_splitting_mm_per_s": -0.97, "Vzz_1e21_V_per_m2": -8.33, "asymmetry": 0.77, "Vzz_axis": "at right angles to c"}}}, "structure": {"cell": {"a": 8.6, "c": 5.789}, "sites": [["Y", "6g", 0.2727, 0, 0.25], ["Mg", "4d", "1/3", "2/3", 0], ["Au", "6g", 0.6132, 0, 0.25]], "relaxed_in": "r²SCAN", "starting_structure": "a calculated one from the Alexandria database"}, "ground_state": {"method": "r²SCAN", "program": "dft", "energy_above_hull_meV_per_atom": 27, "magnetic_order": "none"}, "notes_on_the_results": {"notes": ["The parameters are for atoms at rest. Velocities are for the γ ray of 77.3 keV. The splitting has the sign of eQVzz, for the ground level's tabulated quadrupole moment Q of +547 mb (Stone, IAEA, INDC(NDS)-0833, 2021).", "At Au the isomer shift comes out as +6.51 mm/s.", "By Löwdin's projections in the DFT code, Au's d orbitals hold 9.62 electrons, and dxy + dx²−y² − (dxz + dyz)/2 − dz² is −0.03, with z along the axis of Vzz. These counts move charge from anions to cations, so they compare only between sites with like neighbours, and to about 0.03 electron. A positive imbalance makes Vzz more positive, but uneven p orbitals, which aren't counted, often outweigh it.", "The isomer shift is against a source in Pt, from the density at the nucleus by a straight line that is fitted to the measured shifts of 12 sites. It misses those by nearly a fifth of their range, so the shift isn't given as a value."]}, "run_times": {"this_property": ["r²SCAN single point with electric field gradients (16 atoms, 704 k-points): 2.2 min on 4 vCPUs (Intel Xeon).", "r²SCAN single point with electric field gradients on a coarser k-mesh as a check (16 atoms, 324 k-points): 41 s on 4 vCPUs (Intel Xeon).", "r²SCAN single point (16 atoms, 324 k-points): 46 s on 4 vCPUs (Intel Xeon).", "Together these used 15 vCPU-minutes."]}}